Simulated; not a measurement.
{"formula": "SrAg2SnSe2S2", "space_group": "C2", "property": "spin–orbit splittings at the band edges", "method": {"name": "r²SCAN with spin–orbit coupling", "program": "dft", "known_error": "In our tests on 11 semiconductors with no atom heavier than tellurium, r²SCAN's split-off energies were typically 5% under the measured ones (in Carrier and Wei, arXiv:cond-mat/0403409), while its gaps are usually too narrow, and its spin splittings have had only one test against measurement (Sakano et al., arXiv:1205.3005)."}, "notes": ["The bands, and so the gap, were made self-consistent with spin–orbit coupling, with no atom moved.", "Coordinates of k are in the reciprocal axes of the conventional cell.", "The remaining notes are on the crystal's structure and ground state.", "r²SCAN+rVV10 puts Cu's and Ag's filled d levels too high, so such a compound's gap is typically 0.6 to 1.1 eV too narrow, and can close."], "caution": "Some of these results are doubtful; see the notes after them.", "structure": {"cell": {"a": 10.641, "b": 7.027, "c": 7.218, "beta": 132.26}, "sites": [["Ag", "4c", 0.1878, 0, 0.6705], ["Sr", "2a", 0, -0.0101, 0], ["Sn", "2b", 0, 0.5036, 0.5], ["Se", "4c", 0.1782, 0.2902, 0.8809], ["S", "4c", 0.1791, 0.6978, 0.485]], "relaxed_in": "r²SCAN+rVV10", "starting_structure": "a calculated one from the Open Quantum Materials Database"}, "values": {"r²SCAN_gap_without_the_coupling_eV": 0.37, "r²SCAN_gap_with_the_coupling_eV": 0.37, "valence_top_at": "zone-boundary point k = (1, 0, 0)", "conduction_bottom_at": "Γ", "valence_spin_splitting_meV": 0, "valence_spin_splitting_coefficient_α_eV_Å": 0.05, "conduction_spin_splitting_meV": 0, "conduction_spin_splitting_coefficient_α_eV_Å": "under 0.05"}, "ground_state": {"method": "r²SCAN+rVV10", "program": "dft", "energy_above_hull_meV_per_atom": 25, "magnetic_order": "none"}, "notes_on_the_results": {"notes": ["r²SCAN's gap with the coupling, 0.37 eV, is well under HSE06's with spin–orbit coupling, 0.83, which can make the spin splittings many times too large.", "Without the coupling, neither edge is a threefold level that lies clear of the other bands, so no split-off energy is given.", "Spins at the valence edge: the band's two branches lie within 1 meV of each other. Near the zone-boundary point k = (1, 0, 0) they part by 2αk, with a linear coefficient α of 0.05 eV Å roughly along [1 0 3], under 0.05 along [0 1 0], and next to nothing at right angles to both. The spins mix Rashba's pattern with a radial one. Their component along any one axis makes up at most 85% of their squared length, with each direction of k weighted by its splitting squared. Rashba's pattern makes up 44% of the spins' squared length, with the same weights.", "Spins at the conduction edge: the band's two branches lie within 1 meV of each other. Near Γ they have no splitting that is linear in k, or one with a coefficient under 0.05 eV Å. The fit gives about 0.027, which is too small to be resolved here."]}, "run_times": {"this_property": ["r²SCAN single point, 2 runs (8 atoms): 14 s (60 k-points) and 22 s (192 k-points) on 4 vCPUs (AMD EPYC).", "r²SCAN single point with band energies (8 atoms, 108 k-points, bands at 164 k-points): 20 s on 16 vCPUs (AMD EPYC).", "r²SCAN single point with band energies (8 atoms, 108 k-points, bands at 10 k-points): 20 s on 4 vCPUs (AMD EPYC).", "r²SCAN+SOC single point with band energies (8 atoms, 72 k-points, with a search for the band edges over many further k-points): 42 s on 16 vCPUs (AMD EPYC).", "Together these used 20 vCPU-minutes."]}}